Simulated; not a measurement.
{"formula": "Na3TiCl6", "space_group": "P2_1/c", "property": "band gap and magnetic moments under pressure", "method": {"name": "r²SCAN+U (U = 1.4 eV on Ti), from cells of slightly less and more volume with the shape and atoms relaxed, at 0 K", "program": "dft", "known_error": "In our tests of r²SCAN on nine mostly stiff crystals without moments, the gap's dE/d ln V was on average 1.0 eV from the measured one and its dE/dP 7 meV per GPa, though a soft crystal's error per GPa can be many times that, and those tests say nothing of a magnet's slopes."}, "notes": ["The remaining notes are on the crystal's structure and ground state.", "In our tests on five chlorides and bromides, the gap in r²SCAN with a U was up to 1.5 eV too narrow.", "r²SCAN+U can choose the wrong magnetic order, or give one to a crystal that really has none.", "A U can give moments to a compound with one d electron that really has none, as it does the metal SrVO₃, and VO₂, whose ions really pair."], "caution": "Some of these results are doubtful; see the notes after them.", "values": {"gap_slope_with_pressure_meV_per_GPa": -21.2, "gap_slope_with_log_volume_eV": 0.53, "least_direct_gap_slope_with_log_volume_eV": 0.41, "log_moment_slope_with_log_volume": 0.05, "hydrostatic_bulk_modulus_GPa": 24.9}, "structure": {"cell": {"a": 6.637, "b": 7.084, "c": 11.769, "beta": 123.78}, "sites": [["Na", "2a", 0, 0, 0], ["Na", "4e", 0.2099, 0.0857, 0.7445], ["Ti", "2d", 0.5, 0, 0.5], ["Cl", "4e", 0.1343, 0.1775, 0.4356], ["Cl", "4e", 0.2665, 0.7074, 0.4295], ["Cl", "4e", 0.4057, 0.0509, 0.2696]], "relaxed_in": "r²SCAN+U (U = 1.4 eV on Ti)", "starting_structure": "a calculated one from the Materials Project"}, "ground_state": {"method": "r²SCAN+U", "program": "dft", "energy_above_hull_meV_per_atom": 2, "band_gap_eV": 1.73, "magnetic_order": "ferromagnetic", "kind_of_order_is_decided_in_this_method": false}, "notes_on_the_results": {"notes": ["With 2% less and more volume (steps of 0.02 in ln V), and the shape and atoms relaxed, in the same magnetic order, the pressure changes by +0.52 and −0.47 GPa, which is a bulk modulus of 24.9 GPa. Each 1% of volume changes a by 0.40%, b by 0.21% and c by 0.45%, and the angles too.", "The r²SCAN+U gap changes by −11 meV when squeezed and by +10 meV when stretched, so dE/d ln V is 0.53 eV and dE/dP is −21.2 meV per GPa.", "The least direct gap changes by −8 meV when squeezed and by +8 meV when stretched, so its dE/d ln V is 0.41 eV and its dE/dP is −16.5 meV per GPa.", "The integral of the spin density's size, which is 0.12 μB per atom, changes by −0.09% when squeezed and by +0.10% when stretched, so d ln m/d ln V is 0.05. The net moment doesn't change.", "A slope of under 1 eV in the volume is within the method's error, so even its sign is unsure.", "The remaining notes are on the crystal's structure and ground state.", "The magnetic order is undecided, since the lowest states are too close to rank with confidence.", "The gap depends on the order: in r²SCAN+U and on the same k-points, another state, with opposed spins and no net moment, has a gap that is 0.12 eV wider."]}, "run_times": {"this_property": ["r²SCAN+U relaxation in a fixed cell, 9 runs (20 atoms, 90 k-points, spin-polarised): from 37 s (1 step) to 2.7 min (6 steps) on 16 vCPUs (AMD EPYC), summing to 11 min.", "r²SCAN+U single point with band energies, 3 runs (20 atoms, 90 k-points, spin-polarised): from 31 s (bands at 37 k-points) to 36 s (bands at 39 k-points) on 16 vCPUs (AMD EPYC), summing to 99 s.", "Together these used 3.3 vCPU-hours."]}}